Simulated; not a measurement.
{"defect": "N in place of O", "place": "2.1 Å from the electrode's outer plane at interface 1", "stack": "amorphous HfO₂ between TaN(001) electrodes", "series": ["N in place of O, in a stack of amorphous HfO₂ between TaN(001) electrodes, by its depth", "Impurities in place of O at interface 1, in a stack of amorphous HfO₂ between TaN(001) electrodes, by the element", "N in place of O at the interface, for amorphous HfO₂ between electrodes, by the electrode"], "model": "The clean cell has 301 atoms and an area of 126 Å², with sides of 11.2 and 11.2 Å. It repeats the electrode and the oxide with no vacuum, so it's a shorted capacitor with two interfaces, whose outer planes of metal are 18.6 Å apart. The electrode is 5 atomic planes of stoichiometric rock-salt TaN(001). It has r²SCAN's lattice. The oxide has its exact formula, with no further oxygen for the electrode. So thin a glass lies partly in layers along the electrodes. The learned potential PET-MAD melted the oxide and cooled it over 19 ps to its bulk's density, with springs that kept the electrode whole and the layers from mixing. r²SCAN took the lowest of 3 such stacks, moved oxygen between its faces and its middle to let out a frozen charge, tried 28 local disturbances on it (none of the last round lowered it by over 0.06 eV), and relaxed its atoms and period. It is one model, and a real interface has many structures. A barrier comes from a straight line through the oxide's inner potentials, extended towards the metal, though in a glass they can bend. ", "method": "Plane-wave PAW DFT, with waves that fade out about a cutoff of 510 eV and end at 561, a shifted 2×2×1 k-mesh and 0.2 eV of Gaussian smearing, extrapolated to none. The meta-GGA r²SCAN relaxed all the atoms. The screened hybrid HSE06, the meta-GGA LAK and the GGA PBEsol are single points on its structures. Each functional's last run had a search for lower electronic states, and a free spin unless a note says otherwise. A hybrid gives the oxide the widest gap of these, and is the least suited to the metal. The learned potential PET-MAD relaxed 14 starts at this site. r²SCAN relaxed 1 of the resulting forms. Before r²SCAN's lowest form was chosen, another learned potential relaxed 64 distortions of the best so far, which gave no new form to try. The lattice is the clean stack's. Every formation energy includes r²SCAN's step to a 4×4×1 mesh, which is −0.01 eV. The oxide's band edges are its bulk's in the same functional, lined up by the potential at its inner atoms. A glass's lie in the tails of its bands. The cell is neutral, so any charge on the defect comes from the electrodes, whose Fermi level sets it. Every value is for this cell's 8.0 × 10¹³ defects per cm², with no correction to a lone defect. Inside the oxide that density favours smaller charges, lowers a positive defect's levels and raises a negative one's. No value has vibrations or temperature.", "known_errors": "Against 10 measured barriers for electrons, in stacks with stoichiometric interfaces, HSE06 was 1.34 eV off on average (42% of their size), mostly too low. That failed our check, as it did no better between like cases than predicting no change. Against 8 measured barriers for electrons, in stacks with oxidised interfaces, HSE06 was 0.80 eV off on average (25% of their size), mostly too low. That failed our check, as it did no better between like cases than predicting no change. A defect's shift of the barrier had the measured sign in 9 of 9 cases in HSE06, as a median over sites, though 7 of those medians were under 0.1 eV. No formation energy or size of a shift was checked. Where this model's barriers differ from a real gate's, a defect inside the oxide can take another charge there, and its energy differs by about its charge times that. In r²SCAN, doubling the cell's area (at one k-point) lowered the formation energies of charged defects inside the oxide by 0.07 to 0.21 eV in HfO₂ (four cases, averaging 3.5% of their mean size) and by 0.4 to 0.5 eV in SiO₂ (three, 23%). It moved two in amorphous Al₂O₃ by −0.1 and +0.7 eV, the second of which had rebuilt the small cell's glass, and two at an interface by up to 0.06 eV. A harder search, from other random starts, agreed within 0.02 eV in 22 of 23 sampled cases, and lowered one O vacancy in a glass by 1.4 eV (23%). Both used only PET-MAD. Further starts from another learned potential lowered 5 of 50 cases by over 0.1 eV, by a median of 0.4 eV (19%) and up to 4.8, and the method says whether this case had those. No search annealed, so a lower form can still be missed, above all in a glass.", "conventions": "A formation energy exchanges atoms with N₂ molecules and O₂ molecules. Edges and peaks count from the Fermi level, and the near atoms' places from the defect, with z rising through the oxide from interface 1 to 2. The barrier runs from the Fermi level to the oxide's conduction edge. The bands' shift fades towards a far electrode because the two are shorted. The barrier's shift follows that of the bands back to the nearer interface, and a positive one raises the electrode's effective work function. A peak is one in the density of Kohn–Sham states on the oxide's atoms near the defect, between −5 and +2.8 eV, and isn't a charge transition level. An orbital of both spins that lay wholly on those atoms would count as two states.", "the_site_in_the_clean_stack_in_r²SCAN": [{"atom": "O193", "bonds_angstrom": ["Hf 2.20", "Hf 2.22", "Hf 2.22", "Ta 2.26"], "bader_charge": -1.39}], "formation_energy_eV": {"HSE06": 2.37, "LAK": 2.43, "r²SCAN": 2.39, "PBEsol": 2.28}, "shift_of_that_barrier_eV": {"HSE06": 0.15, "LAK": 0.13, "r²SCAN": 0.12, "PBEsol": 0.1}, "agreement_of_the_functionals": {"formation_energy": "the same sign in all, with a spread of 0.15 eV, or 6% of its mean size", "shift_of_the_barrier": "the same sign in all, with a spread of 0.05 eV, or 40% of its mean size"}, "relaxed_structure": {"r²SCAN": {"bonds_angstrom": {"N302": {"Ta125": 2.07, "Hf164": 2.16, "Hf183": 2.2, "Hf167": 2.2}}, "largest_move_of_a_host_atom_angstrom": {"within 5 Å": 0.16, "beyond": 0.05}, "near_atoms_angstrom": {"N302": [0.0, 0.0, 0.0], "Ta125": [0.07, 0.1, -2.06], "Hf164": [0.7, 1.07, 1.74], "Hf183": [0.37, -2.04], "Hf167": [-2.18, -0.1, 0.32], "O271": [0.34, 2.47], "O270": [-1.45, 1.17, 2.03], "O182": [2.22, -1.71, -0.18], "O220": [-1.61, -2.38, -0.1], "N122": [-2.19, -0.17, -1.91], "N121": [0.31, -2.08, -2.21], "N113": [2.16, 0.69, -2.19], "O187": [1.75, 2.65, -0.06], "N114": [-0.5, 2.34, -2.2], "O261": [-2.63, 2.07, -0.12], "O147": [0.1, 3.05, 1.73], "Ta124": [2.39, -1.42, -2.17]}}}, "electrons": {"HSE06": {"oxide_edges_nearest_the_defect_in_the_clean_stack_eV": {"valence": -4.27}, "those_edges_as_the_layer_of_defects_shifts_them_eV": {"valence": -4.16, "conduction": 1.39}, "peaks_that_it_adds_in_that_gap": "none found", "bader_electrons_gained_by_the_electrode": -0.38, "bader_charges": {"N302": -1.77, "Ta125": 2.21, "Hf164": 2.74, "Hf183": 2.68, "Hf167": 2.26}, "their_changes_from_the_clean_stack": {"Ta125": 0.18, "Hf164": -0.05, "Hf183": -0.04, "Hf167": 0.0}, "spin_on_the_near_atoms_muB": 0.0, "shift_of_the_oxide's_bands_eV_by_distance_from_that_interface": {"5 Å": 0.11, "7 Å": 0.11, "10 Å": 0.09, "12 Å": 0.06, "15 Å": 0.04}}, "LAK": {"oxide_edges_nearest_the_defect_in_the_clean_stack_eV": {"valence": -3.64}, "those_edges_as_the_layer_of_defects_shifts_them_eV": {"valence": -3.55, "conduction": 1.03}, "peaks_that_it_adds_in_that_gap": "none found", "bader_electrons_gained_by_the_electrode": -0.38, "bader_charges": {"N302": -1.8, "Ta125": 2.27, "Hf164": 2.75, "Hf183": 2.69, "Hf167": 2.27}, "their_changes_from_the_clean_stack": {"Ta125": 0.18, "Hf164": -0.04, "Hf183": -0.03, "Hf167": 0.01}, "spin_on_the_near_atoms_muB": 0.0, "shift_of_the_oxide's_bands_eV_by_distance_from_that_interface": {"5 Å": 0.09, "7 Å": 0.09, "10 Å": 0.07, "12 Å": 0.05, "15 Å": 0.03}}, "r²SCAN": {"oxide_edges_nearest_the_defect_in_the_clean_stack_eV": {"valence": -3.52}, "those_edges_as_the_layer_of_defects_shifts_them_eV": {"valence": -3.44, "conduction": 1.01}, "peaks_that_it_adds_in_that_gap": "none found", "bader_electrons_gained_by_the_electrode": -0.36, "bader_charges": {"N302": -1.74, "Ta125": 2.17, "Hf164": 2.69, "Hf183": 2.64, "Hf167": 2.24}, "their_changes_from_the_clean_stack": {"Ta125": 0.17, "Hf164": -0.04, "Hf183": -0.04, "Hf167": 0.0}, "spin_on_the_near_atoms_muB": 0.0, "shift_of_the_oxide's_bands_eV_by_distance_from_that_interface": {"5 Å": 0.08, "7 Å": 0.08, "10 Å": 0.07, "12 Å": 0.05, "15 Å": 0.03}}, "PBEsol": {"oxide_edges_nearest_the_defect_in_the_clean_stack_eV": {"valence": -3.16}, "those_edges_as_the_layer_of_defects_shifts_them_eV": {"valence": -3.09, "conduction": 0.8}, "peaks_that_it_adds_in_that_gap": "none found", "bader_electrons_gained_by_the_electrode": -0.33, "bader_charges": {"N302": -1.65, "Ta125": 2.05, "Hf164": 2.58, "Hf183": 2.52, "Hf167": 2.15}, "their_changes_from_the_clean_stack": {"Ta125": 0.16, "Hf164": -0.05, "Hf183": -0.04, "Hf167": -0.01}, "spin_on_the_near_atoms_muB": 0.0, "shift_of_the_oxide's_bands_eV_by_distance_from_that_interface": {"5 Å": 0.07, "7 Å": 0.07, "10 Å": 0.06, "12 Å": 0.04, "15 Å": 0.02}}}, "run_times": ["search of the defect's forms with the learned potential PET-MAD (301 atoms): 163 s on 16 vCPUs (Intel Xeon).", "relaxation with r²SCAN, 2 runs (301 atoms): 140 to 1,184 s each on 32 vCPUs (AMD EPYC, Intel Xeon).", "single point with r²SCAN, 4 runs (301 atoms): 437 to 2,713 s each on 32 vCPUs (AMD EPYC, Intel Xeon).", "relaxations with a learned potential, and not DFT (301 atoms): 12 s on one shared H100.", "single point with HSE06 (301 atoms): 314 s on one H200.", "single point with HSE06 (301 atoms): 405 s on one H100.", "single point with LAK, 2 runs (301 atoms): 1,322 to 9,765 s each on 32 vCPUs (AMD EPYC, Intel Xeon).", "single point with PBEsol, 2 runs (301 atoms): 747 to 5,931 s each on 32 vCPUs (AMD EPYC, Intel Xeon)."]}